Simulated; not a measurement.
{"formula": "BaAuZn2Sn", "space_group": "I4mm", "property": "electric field gradients and quadrupole couplings", "method": {"name": "r²SCAN", "program": "dft", "known_error": "These runs use's own PAW data, which differ from the ground state's."}, "notes": ["The gradients are for atoms at rest. Vzz is the tensor's principal value of largest size. A coupling is the size of eQVzz/h, for the isotope's tabulated quadrupole moment Q (Stone, IAEA, INDC(NDS)-0833, 2021).", "Spin–orbit coupling is left out, which can move the gradients at and beside Au and Sn. In our tests it moved some heavy elements' by next to nothing, and Bi's in Bi₂Se₃ by over half."], "caution": "Some of these results are doubtful; see the notes after them.", "structure": {"cell": {"a": 4.633, "c": 11.234}, "sites": [["Ba", "2a", 0, 0, 0], ["Au", "2a", 0, 0, 0.3713], ["Zn", "4b", 0, 0.5, 0.257], ["Sn", "2a", 0, 0, 0.6242]], "relaxed_in": "r²SCAN", "starting_structure": "a calculated one from the Open Quantum Materials Database"}, "values": {"sites": {"Ba": {"Vzz_1e21_V_per_m2": 5.46, "asymmetry": 0.0, "isotope": "137Ba", "quadrupole_coupling_size_MHz": 31.2, "highest_NQR_line_MHz": 15.6}, "Au": {"Vzz_1e21_V_per_m2": -4.23, "asymmetry": 0.0, "Vzz_axis": "along c (towards a neighbouring Sn)", "isotope": "197Au", "quadrupole_coupling_size_MHz": 56.0, "highest_NQR_line_MHz": 28.0}, "Zn": {"Vzz_1e21_V_per_m2": -0.88, "asymmetry": 0.24, "isotope": "67Zn", "quadrupole_coupling_size_MHz": 2.61, "highest_NQR_line_MHz": 0.774}, "Sn": {"Vzz_1e21_V_per_m2": 11.6, "asymmetry": 0.0}}}, "ground_state": {"method": "r²SCAN", "program": "dft", "energy_above_hull_meV_per_atom": 29, "magnetic_order": "none"}, "notes_on_the_results": {"notes": ["By Löwdin's projections in the DFT code, Au's d orbitals hold 9.73 electrons, and dxy + dx²−y² − (dxz + dyz)/2 − dz² is 0.00, with z along the axis of Vzz. These counts move charge from anions to cations, so they compare only between sites with like neighbours, and to about 0.03 electron. A positive imbalance makes Vzz more positive, but uneven p orbitals, which aren't counted, often outweigh it.", "The gradient at Au is less sure than the known error says. Those of linear gold(I) were 11 to 38% too small, and those of square-planar gold(III) up to 1.9 mm/s off, most of all where the measured one is near zero.", "At Ba, Zn and Sn, a coarser mesh of k-points may change the gradient by up to a quarter, or by 0.04 × 10²¹ V/m² where it is small."]}, "run_times": {"this_property": ["r²SCAN single point with electric field gradients (5 atoms, 3,888 k-points): 1.8 min on 4 vCPUs (Intel Xeon).", "r²SCAN single point with electric field gradients on a coarser k-mesh as a check (5 atoms, 1,600 k-points): 23 s on 4 vCPUs (Intel Xeon).", "r²SCAN single point (5 atoms, 864 k-points): 27 s on 4 vCPUs (AMD EPYC).", "Together these used 11 vCPU-minutes."]}}